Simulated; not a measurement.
{"reaction": "Ta(NMe2)4 → Ta(NMe2)3 + NMe2", "what": "Loss of NMe2 from tetrakis(dimethylamido)tantalum as a radical, in the gas", "ligands": {"NMe2": "dimethylamido"}, "about": "Each species is calculated as one uncharged molecule in vacuum, in its lowest form found, whatever its form in a real solid, liquid or vapour. Molecules are chosen to fill series, and some have never been made.", "series": ["Loss of NMe2 from M(NMe2)4 as a radical, in the gas", "Loss of X from TaX4 as a radical, in the gas", "Loss of NMe2 from Ta(NMe2)ₙ as a radical, in the gas"], "method": {"program": "The DFT code, in Gaussian basis sets, with all electrons and scalar relativity (X2C).", "structures": "Shapes, conformers and spins were searched with the learned potential OrbMol-v2. The lowest few of each spin were then relaxed in PBE0-D3(BJ), which also gave the harmonic vibrations. That used x2c-TZVPPall on C and H, and the energies' basis on other atoms.", "energies": "Single points on those structures, each with a search for lower electronic states, in x2c-TZVPPall (quadruple zeta from K on) with added diffuse functions, and with no counterpoise correction. Open shells are unrestricted, and so is a singlet where that lowers it. Each species has the spin that is lowest in ωB97M-V, which is the main method. ωB97M(2) is a double hybrid. Its second-order term can fail badly for a partly filled d shell, above all in the first row.", "thermal_terms": "An ideal gas at 1 bar, of rigid rotors with PBE0-D3(BJ)'s unscaled harmonic vibrations. The entropy of modes under about 100 cm⁻¹ is damped by Grimme's formula. Only one conformer counts, so entropies and free energies of floppy molecules are rough. All the methods share these terms, and the spin–orbit shift.", "charges_and_bond_orders": "Intrinsic charges and spin populations come from the DFT code's own form of intrinsic atomic orbitals, and bond orders are Wiberg–Mayer indices in similar orbitals.", "spin_orbit_coupling": "Its shift is that of self-consistent two-component PBE0, in a triple-zeta basis with spin–orbit core potentials on heavy atoms. A light degenerate radical has its first-order lowering instead, and a free F, Cl or Br atom has its hydride's shift plus that lowering (an atom's from the DFT code's built-in PBE atom)."}, "check_against_measurements": "This reaction counts as unchecked, as the check had too few cases like it. On 30 measured transition metals' bond enthalpies (nearly all to F, Cl or methyl, and none of them to Zr or Hf), ωB97M-V is off by a mean of 18 kJ/mol (4.8%), and passes the marks that were set beforehand.", "check_of_the_search": "Of 139 random reactions that were searched again, with 2.5 times the effort and other random starts, 0 of 263 species and 2 of 32 saddles came out over 4 kJ/mol lower. The largest fall in a barrier was 41 kJ/mol (13%). The reaction enthalpies moved by a mean of 0.1 kJ/mol (0.04%). That leaves out 1 whose repeat hadn't ended.", "products_less_reactants": {"enthalpy_at_298_K_kJ_per_mol": {"ωB97M-V": 347.5, "PBE0-D3(BJ)": 344.6, "r²SCAN-D4": 330.5, "ωB97M(2)": 347.4}, "agreement": "The 4 values agree on its sign. They span 17 kJ/mol, or 5% of ωB97M-V's.", "its_parts_kJ_per_mol": {"ωB97M-V electronic energy": 356.1, "spin–orbit shift": -1.4, "PBE0-D3(BJ) zero-point energy": -8.7, "heating to 298 K": 1.6}, "PBE0-D3(BJ)_entropy_at_298_K_J_per_mol_K": 186, "ωB97M-V_Gibbs_energy_at_1_bar_kJ_per_mol": {"298 K": 292, "500 K": 253, "700 K": 216}, "D3(BJ)_dispersion's_part_of_PBE0's_value_kJ_per_mol": 21.4}, "the_broken_bond_in_PBE0-D3(BJ)": {"ligand": "NMe2", "distances_Å": {"Ta–N": 1.99}, "bond_order": 0.96, "relaxed_force_constant_N_per_m": 335, "ligand's_intrinsic_charge_e": -0.33, "ligand's_Bader_charge_e": -0.57, "electronic_energy_to_part_the_unrelaxed_fragments_kJ_per_mol": 415, "their_relaxation_afterwards_kJ_per_mol": {"the rest": -61, "the ligand": -1}}, "ceilings_on_the_rate": {"method": "A rough ceiling, as no path was searched: the equilibrium constant, times the rate at which the two products would rejoin if every collision of hard spheres 5 Å across did so, and at most kT/h. A barrier to rejoining, a change of spin or the need to line up makes the real rate lower, perhaps by powers of ten. It's the forward rate alone, in the high-pressure limit, so a small molecule at a reactor's pressure can be far slower, and a surface far faster. The rates aren't checked against measurements, and an error of 10 kJ/mol changes one 8-fold at 300 °C. The methods share their entropies, whose error can be tenfold too, and isn't in the spread.", "200 °C": {"log10_of_the_rate_per_s": {"ωB97M-V": -18.8, "PBE0-D3(BJ)": -18.4, "r²SCAN-D4": -16.9, "ωB97M(2)": -18.7}, "spread_across_methods_in_powers_of_ten": 1.9, "in_ωB97M-V": {"set_by": "the products' parting", "ΔH_kJ_per_mol": 346, "log10_of_the_prefactor_of_exp(−ΔH/RT)_per_s": 19.4}}, "300 °C": {"log10_of_the_rate_per_s": {"ωB97M-V": -12.1, "PBE0-D3(BJ)": -11.8, "r²SCAN-D4": -10.5, "ωB97M(2)": -12.1}, "spread_across_methods_in_powers_of_ten": 1.6, "in_ωB97M-V": {"set_by": "the products' parting", "ΔH_kJ_per_mol": 344, "log10_of_the_prefactor_of_exp(−ΔH/RT)_per_s": 19.3}}, "400 °C": {"log10_of_the_rate_per_s": {"ωB97M-V": -7.4, "PBE0-D3(BJ)": -7.2, "r²SCAN-D4": -6.1, "ωB97M(2)": -7.4}, "spread_across_methods_in_powers_of_ten": 1.3, "in_ωB97M-V": {"set_by": "the products' parting", "ΔH_kJ_per_mol": 343, "log10_of_the_prefactor_of_exp(−ΔH/RT)_per_s": 19.2}}}, "species": [{"species": "Ta(NMe2)4", "name": "tetrakis(dimethylamido)tantalum", "formula": "C8H24N4Ta", "spin": "doublet", "⟨S²⟩_in_ωB97M-V": 0.753, "starts_relaxed": {"by the learned potential": 32, "by DFT, until clearly higher": 1}, "in_PBE0-D3(BJ)": {"bonds_to_the_centre": [{"ligand": "NMe2", "count": 4, "distances_Å": {"Ta–N": 1.99}, "bond_order": 0.96, "relaxed_force_constant_N_per_m": 335, "ligand's_intrinsic_charge_e": -0.33}], "angles_degrees": {"N–Ta–N": [108, 110, 111]}, "centre's_charge_e": {"intrinsic": 1.3, "Bader": 2.31}, "centre's_intrinsic_spin_population": 1.01, "dipole_moment_D": 0.0, "highest_filled_level_eV": -3.61, "orbital_gap_eV": 3.31, "zero_point_energy_kJ_per_mol": 854.8, "entropy_at_298_K_J_per_mol_K": 614, "strongest_harmonic_infrared_bands_[cm⁻¹,km/mol]": [[985, 471], [1204, 148], [2969, 992], [3005, 374], [3099, 189]], "atoms_Å": "Ta 0.000 0.000 0.000; C 2.120 -0.840 -2.006; N 1.041 0.069 -1.695; C 0.642 0.835 -2.853; H 3.018 -0.298 -2.335; H 1.849 -1.539 -2.812; H 2.392 -1.430 -1.128; H 0.330 0.188 -3.686; H 1.467 1.462 -3.222; H -0.193 1.495 -2.609; C 2.615 -0.008 1.542; N 1.252 -0.481 1.470; C 0.840 -1.101 2.708; H 2.757 0.716 2.357; H 3.318 -0.836 1.718; H 2.904 0.478 0.607; H -0.200 -1.429 2.647; H 1.454 -1.983 2.939; H 0.928 -0.412 3.561; C -2.734 -1.101 -0.734; N -1.450 -1.358 -0.124; C -1.255 -2.767 0.126; H -2.855 -0.035 -0.940; H -2.856 -1.645 -1.682; H -3.558 -1.409 -0.075; H -1.334 -3.364 -0.794; H -0.269 -2.948 0.560; H -2.005 -3.157 0.830; C -1.999 1.949 1.194; N -0.842 1.770 0.348; C -0.226 3.033 0.017; H -2.776 2.542 0.689; H -2.438 0.984 1.456; H -1.749 2.472 2.129; H 0.663 2.879 -0.598; H 0.077 3.592 0.915; H -0.914 3.678 -0.548"}}, {"species": "Ta(NMe2)3", "name": "tris(dimethylamido)tantalum", "formula": "C6H18N3Ta", "spin": "singlet", "spins_tried": ["singlet", "triplet"], "electronic_energies_of_other_low_spins_over_this_one_kJ_per_mol": {"triplet": {"ωB97M-V": 31.8, "PBE0-D3(BJ)": 15.4, "r²SCAN-D4": 15.6, "ωB97M(2)": 35.6}}, "starts_relaxed": {"by the learned potential": 66, "by DFT, until clearly higher": 2}, "in_PBE0-D3(BJ)": {"bonds_to_the_centre": [{"ligand": "NMe2", "count": 3, "distances_Å": {"Ta–N": 1.946}, "bond_order": 1.11, "relaxed_force_constant_N_per_m": 381, "ligand's_intrinsic_charge_e": -0.24}], "angles_degrees": {"N–Ta–N": [120]}, "centre's_charge_e": {"intrinsic": 0.71, "Bader": 1.61}, "dipole_moment_D": 0.0, "highest_filled_level_eV": -3.54, "orbital_gap_eV": 3.23, "zero_point_energy_kJ_per_mol": 643.3, "entropy_at_298_K_J_per_mol_K": 520, "strongest_harmonic_infrared_bands_[cm⁻¹,km/mol]": [[989, 331], [1307, 140], [2988, 599], [3039, 153], [3103, 128]], "atoms_Å": "Ta 0.000 0.000 0.000; C 0.469 2.773 1.026; N 0.889 1.726 0.126; C 2.035 2.089 -0.672; H -0.358 2.439 1.655; H 1.286 3.060 1.699; H 0.148 3.668 0.477; H 1.832 2.995 -1.257; H 2.281 1.299 -1.385; H 2.916 2.277 -0.045; C -2.731 0.904 0.826; N -1.825 -0.204 0.641; C -2.411 -1.478 0.979; H -2.274 1.841 0.500; H -3.024 1.009 1.880; H -3.641 0.769 0.230; H -3.265 -1.711 0.328; H -1.678 -2.282 0.887; H -2.762 -1.484 2.018; C 2.374 -1.598 -0.878; N 0.937 -1.523 -0.767; C 0.266 -2.690 -1.285; H 2.691 -1.650 -1.928; H 2.760 -2.483 -0.359; H 2.847 -0.728 -0.417; H -0.818 -2.569 -1.241; H 0.527 -2.855 -2.337; H 0.537 -3.592 -0.719"}}, {"species": "NMe2", "name": "dimethylaminyl radical", "formula": "C2H6N", "smiles": "C[N]C", "spin": "doublet", "⟨S²⟩_in_ωB97M-V": 0.754}], "run_times": ["search over shapes, conformers and spins, with the learned potential OrbMol-v2, 3 runs (9 to 37 atoms): 11 to 342 s each on 4 vCPUs (AMD EPYC).", "PBE0-D3(BJ) relaxations and vibrations, in the DFT code, 2 runs (28 to 37 atoms): 719 to 885 s each on 16 vCPUs (AMD EPYC).", "single points in four functionals, with PBE0's charges and bond orders, in the DFT code, 3 runs (28 to 37 atoms): 288 to 913 s each on 16 vCPUs (AMD EPYC).", "PBE0-D3(BJ) relaxations and vibrations, in the DFT code (9 atoms): 16 s on 4 vCPUs (AMD EPYC).", "single points in four functionals, with PBE0's charges and bond orders, in the DFT code (9 atoms): 31 s on 4 vCPUs (AMD EPYC).", "PBE0 single points without and with spin–orbit coupling, in the DFT code (37 atoms): 158 s on 16 vCPUs (AMD EPYC).", "PBE0 single points without and with spin–orbit coupling, in the DFT code (28 atoms): 69 s on 8 vCPUs (AMD EPYC).", "PBE0 single points without and with spin–orbit coupling, in the DFT code (9 atoms): 23 s on 4 vCPUs (AMD EPYC).", "PBE0-D3(BJ) single points of the two unrelaxed fragments, in the DFT code (28 atoms): 105 s on 16 vCPUs (AMD EPYC)."]}